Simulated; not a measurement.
{"molecule": "MnMe2", "what": "How dimethylmanganese ionises, takes up an electron and breaks into ions, in the gas", "formula": "C2H6Mn", "ligands": {"Me": "methyl"}, "about": "Each species is calculated as one molecule in vacuum, in its lowest form found. Molecules are chosen to fill series, and some have never been made.", "series": ["The ions of MMe2, in the gas", "The ions of MnX2, in the gas", "Ions by the loss of Me from MMe2, in the gas", "Ions by the loss of X from MnX2, in the gas"], "method": {"program": "PySCF 2.15.1, with density fitting. Our own code converges most of its orbitals, by direct minimisation, moves the atoms, and does some of its sums in a faster order.", "structures": "Relaxed in ωB97X-D3(BJ) and def2-TZVP (def2-SVP on C and H past 12 atoms), with core potentials beyond Kr, and with diffuse s and p functions for an anion. Differences of its forces gave the harmonic vibrations. Hirshfeld's charges and spins rest on spherical, spin-restricted Hartree–Fock atoms in their ground configurations, with fractional fillings.", "search": "A neutral's shapes, conformers and spins were searched with the learned potential OrbMol-v2, and then with DFT. Each ion was relaxed in its likely spins, first in def2-SVP, from the neutral's structure, from forms that the potential proposed and, with up to 8 atoms, from stretched and bent ones. It's the lowest form that any start reached, even if its bonds changed. Other isomers weren't searched for, and may lie lower.", "energies": "Differences of single points on those structures, with all electrons and scalar relativity (X2C), in x2c-TZVPPall with diffuse s, p and d functions (on H, x2c-TZVPall with a diffuse s). Each electronic state is the lowest found in ωB97X-D3(BJ), and the other methods start from it. Open shells are unrestricted, and so is a singlet where that was found to lower it. The main method is ωB97M-V, whose VV10 term is added after convergence, and B2GP-PLYP is a double hybrid. Each species has the spin that is lowest in ωB97M-V, unless all three other functionals put another lower. PBE0, and r²SCAN more so, tend to spread a hole or an extra electron too widely, which makes such ions too stable. An anion counts only if it holds its electron, in ωB97M-V and at its own structure, since the energy of one that doesn't depends on the basis.", "CCSD(T)": "On BHandHLYP's determinant of the same state, in x2c-QZVPPall with diffuse s to f functions (on H, x2c-TZVPPall with diffuse s and p). The empty orbitals are cut to the natural ones with fillings over about 10⁻⁴, and MP2 adds the rest. The valence is correlated, with the outer core of groups 1 to 12 and the filled d shell of groups 13 and 14. It isn't extrapolated to a complete basis.", "shared_terms": "Every method's value includes the same spin–orbit shift, from two-component X2C with Boettger's screening, in a split-valence basis, with 30% exact and 70% non-collinear Slater exchange, whose spin part is scaled where a transition metal's spin would otherwise change. In tests that scaling itself lowered a state by up to 0.14 eV (2% of an ionisation energy), and which states had it isn't recorded. The shift can also miss much of a degenerate level's lowering, which matters most in small radicals of heavy metals. Adiabatic values and thresholds are for 0 K, with the same unscaled zero-point energies. Vertical ones have none. An affinity is positive where the anion lies below the neutral.", "neutrals_whose_search_was_refined_in_PBE0-D3(BJ)_in_dft": ["CH3"]}, "checks_against_measurements": ["On 24 measured vertical ionisation energies of transition metals' compounds (d⁰ and d¹⁰ halides and oxides, metallocenes and two carbonyls), ωB97M-V is off by a mean of 0.22 eV (2.3%), which passes the limit of 5% that was set beforehand, as do its trends. Its mean signed error is -0.7%, and its largest is 0.64 eV. Its differences between related molecules are 32% off, and 27 of the 30 that are clearly not zero have the right sign. The other methods' mean errors are PBE0-D3(BJ) 3.5% on 24, r²SCAN-D4 4.2% on 24, B2GP-PLYP-D3(BJ) 4.2% on 24, CCSD(T) 1.6% on 16.", "On 23 measured adiabatic ionisation energies of transition metals' compounds (small oxides, carbonyls, Cp compounds and three monofluorides), ωB97M-V is off by a mean of 0.22 eV (2.9%), which passes the limit of 5% that was set beforehand, as do its trends. It had no case like this one, so this counts as unchecked.", "On 36 measured adiabatic electron affinities of transition metals' compounds (mostly oxides and carbonyls, with only two halides), ωB97M-V is off by a mean of 0.20 eV (9.8%), which passes the limit of 12% that was set beforehand, as do its trends. It had no case like this one, so this counts as unchecked.", "On 14 measured vertical detachment energies (two thirds of them of metal halides' closed-shell anions), ωB97M-V is off by a mean of 0.13 eV (2.7%), but that is too few to judge. It gave no value for 1 more. Its mean signed error is -2.0%, and its largest is 0.22 eV. Its differences between related molecules are 17% off, and 5 of the 5 that are clearly not zero have the right sign. The other methods' mean errors are PBE0-D3(BJ) 11.1% on 14, r²SCAN-D4 15.0% on 14, B2GP-PLYP-D3(BJ) 5.4% on 14, CCSD(T) 1.2% on 14.", "On 16 measured thresholds of dissociative ionisation (of halomethanes, three hydrides and three carbonyls), ωB97M-V is off by a mean of 0.25 eV (2.1%), which passes the limit of 3% that was set beforehand, as do its trends. It had no case like this one, so this counts as unchecked.", "Vertical affinities and the other thresholds have no check of their own."], "check_of_the_search": "120 of these molecules, of up to 25 atoms, were drawn at random and calculated again from other starts, with twice the search. Of 63 main-group ones, 59 kept their ionisation energies and adiabatic affinity within 0.05 eV (about 0.5% of an ionisation energy), and in 1 a value changed by over 0.2 eV or only one search found the ion. Of 57 with a transition metal, 54 kept their ionisation energies and adiabatic affinity within 0.05 eV (about 0.5% of an ionisation energy), and in none a value changed by over 0.2 eV or only one search found the ion.", "check_in_a_second_code": "Psi4 1.11 repeated ωB97M-V's single points for 56 small molecules drawn at random, from its own first guess and with no search for the electronic state. Of 99 adiabatic ionisation energies and affinities, 88 agree within 0.02 eV (about 0.2% of an ionisation energy, or 1% of an affinity), and 9 differ by over 0.1 eV. In 8 of those Psi4's total energies are the higher, as they would be if it stopped in a higher state. The median difference is 0.3 meV. ", "doubts": ["Some of these results are doubtful; see the notes after them."], "ionisation": {"vertical_ionisation_energy": {"eV": {"ωB97M-V": 8.84, "PBE0-D3(BJ)": 8.46, "r²SCAN-D4": 8.31, "B2GP-PLYP-D3(BJ)": 8.61, "CCSD(T)": 8.82}, "agreement": "They agree on its sign, and span 0.53 eV (6% of ωB97M-V's).", "of_which_eV": {"spin–orbit": 0.0}}, "adiabatic_ionisation_energy": {"eV": {"ωB97M-V": 7.77, "PBE0-D3(BJ)": 7.58, "r²SCAN-D4": 7.3, "B2GP-PLYP-D3(BJ)": 7.88, "CCSD(T)": 7.81}, "agreement": "They agree on its sign, and span 0.58 eV (7% of ωB97M-V's).", "of_which_eV": {"zero-point": 0.04, "spin–orbit": 0.0}}, "the_ion's_relaxation_from_the_neutral's_structure_in_ωB97M-V_eV": -1.11, "the_orbital_that_is_emptied_in_ωB97M-V": {"percent_on": {"C 2p": 88, "C 2s": 6, "beyond the free atoms' filled and partly filled shells": 4}, "rms_radius_Å": 2.1, "without_that_electron_it_is_a": "quintet"}}, "attachment": {"vertical_electron_affinity": {"eV": {"ωB97M-V": 0.56, "PBE0-D3(BJ)": 0.41, "r²SCAN-D4": 0.5, "B2GP-PLYP-D3(BJ)": 0.23, "CCSD(T)": 0.42}, "agreement": "They agree on its sign, and span 0.33 eV (59% of ωB97M-V's).", "of_which_eV": {"spin–orbit": 0.0}}, "adiabatic_electron_affinity": {"eV": {"ωB97M-V": 0.61, "PBE0-D3(BJ)": 0.46, "r²SCAN-D4": 0.56, "B2GP-PLYP-D3(BJ)": 0.29, "CCSD(T)": 0.48}, "agreement": "They agree on its sign, and span 0.32 eV (52% of ωB97M-V's).", "of_which_eV": {"zero-point": 0.06, "spin–orbit": 0.0}}, "anion's_vertical_detachment_energy": {"eV": {"ωB97M-V": 0.56, "PBE0-D3(BJ)": 0.42, "r²SCAN-D4": 0.51, "B2GP-PLYP-D3(BJ)": 0.24, "CCSD(T)": 0.43}, "agreement": "They agree on its sign, and span 0.32 eV (57% of ωB97M-V's).", "of_which_eV": {"spin–orbit": 0.0}}, "the_ion's_relaxation_from_the_neutral's_structure_in_ωB97M-V_eV": 0.0, "the_extra_electron's_orbital_in_the_relaxed_anion_in_ωB97M-V": {"percent_on": {"Mn 4s": 46, "Mn 3d": 36, "beyond the free atoms' filled and partly filled shells": 13}, "rms_radius_Å": 2.5, "without_that_electron_it_is_a": "sextet"}}, "breaking": {"a_threshold_is": "The least energy that an electron has to bring, for two parts at rest in their lowest forms. An ion can appear later than that, since no barrier or rate of breaking is calculated, and attachment happens only at the molecule's resonances, which aren't calculated either. A negative threshold means that the step gives out energy. To break a bond into neutrals or an ion pair, an electron usually has to excite the molecule first, which can take several eV more than the energy given. Only the breaks that are listed were calculated, and another, such as one within a ligand or the loss of H2 or HX, may need less.", "breaks": [{"parts": [{"species": "MnMe", "name": "methylmanganese", "spins": {"MnMe": "septet", "MnMe⁺": "sextet", "MnMe⁻": "sextet"}, "in_ωB97M-V_eV": {"adiabatic ionisation energy": 6.59, "adiabatic electron affinity": 0.99}}, {"species": "CH3", "name": "methyl radical", "spins": {"CH3": "doublet", "CH3⁺": "singlet", "CH3⁻": "singlet"}, "in_ωB97M-V_eV": {"adiabatic ionisation energy": 9.74, "adiabatic electron affinity": 0.05}}], "thresholds": [{"bond dissociation energy at 0 K": "MnMe2 → MnMe + CH3", "eV": {"ωB97M-V": 2.83, "PBE0-D3(BJ)": 2.69, "r²SCAN-D4": 2.56, "B2GP-PLYP-D3(BJ)": 2.7, "CCSD(T)": 2.76}, "agreement": "They agree on its sign, and span 0.27 eV (10% of ωB97M-V's).", "of_which_eV": {"zero-point": -0.13, "spin–orbit": 0.0}}, {"dissociative ionisation": "e⁻ + MnMe2 → MnMe⁺ + CH3 + 2 e⁻", "eV": {"ωB97M-V": 9.42, "PBE0-D3(BJ)": 9.25, "r²SCAN-D4": 9.13, "B2GP-PLYP-D3(BJ)": 9.28, "CCSD(T)": 9.42}, "agreement": "They agree on its sign, and span 0.29 eV (3% of ωB97M-V's).", "of_which_eV": {"zero-point": -0.1, "spin–orbit": 0.0}, "dissociation_energy_of_MnMe2⁺_into_these_in_ωB97M-V_eV": 1.65}, {"dissociative ionisation": "e⁻ + MnMe2 → MnMe + CH3⁺ + 2 e⁻", "eV": {"ωB97M-V": 12.57, "PBE0-D3(BJ)": 12.68, "r²SCAN-D4": 12.71, "B2GP-PLYP-D3(BJ)": 12.47, "CCSD(T)": 12.57}, "agreement": "They agree on its sign, and span 0.24 eV (2% of ωB97M-V's).", "of_which_eV": {"zero-point": -0.09, "spin–orbit": 0.0}, "dissociation_energy_of_MnMe2⁺_into_these_in_ωB97M-V_eV": 4.8}, {"dissociative attachment": "e⁻ + MnMe2 → MnMe⁻ + CH3", "eV": {"ωB97M-V": 1.84, "PBE0-D3(BJ)": 1.95, "r²SCAN-D4": 1.81, "B2GP-PLYP-D3(BJ)": 1.9, "CCSD(T)": 1.87}, "agreement": "They agree on its sign, and span 0.14 eV (8% of ωB97M-V's).", "of_which_eV": {"zero-point": -0.16, "spin–orbit": 0.0}, "dissociation_energy_of_MnMe2⁻_into_these_in_ωB97M-V_eV": 2.46}, {"dissociative attachment": "e⁻ + MnMe2 → MnMe + CH3⁻", "eV": {"ωB97M-V": 2.78, "PBE0-D3(BJ)": 2.76, "r²SCAN-D4": 2.69, "B2GP-PLYP-D3(BJ)": 2.74, "CCSD(T)": 2.71}, "agreement": "They agree on its sign, and span 0.09 eV (3% of ωB97M-V's).", "of_which_eV": {"zero-point": -0.16, "spin–orbit": 0.0}, "dissociation_energy_of_MnMe2⁻_into_these_in_ωB97M-V_eV": 3.39}, {"ion pair": "e⁻ + MnMe2 → MnMe⁺ + CH3⁻ + e⁻", "eV": {"ωB97M-V": 9.37, "PBE0-D3(BJ)": 9.32, "r²SCAN-D4": 9.26, "B2GP-PLYP-D3(BJ)": 9.33, "CCSD(T)": 9.36}, "agreement": "They agree on its sign, and span 0.11 eV (1% of ωB97M-V's).", "of_which_eV": {"zero-point": -0.13, "spin–orbit": 0.0}}]}], "notes": ["In ωB97M-V the lowest dissociative ionisation here is e⁻ + MnMe2 → MnMe⁺ + CH3 + 2 e⁻, at 9.42 eV. It's the lowest in the other methods too.", "In ωB97M-V the lowest dissociative attachment here is e⁻ + MnMe2 → MnMe⁻ + CH3, at 1.84 eV. It's the lowest in the other methods too."]}, "structures": [{"species": "MnMe2", "spin": "sextet", "⟨S²⟩_in_ωB97M-V": 8.76, "spins_relaxed": ["doublet", "quartet", "sextet"], "starts_relaxed": {"by the learned potential": 30, "by DFT": 3}, "in_ωB97X-D3(BJ)": {"parts": [{"part": "Mn", "count": 1, "Hirshfeld_charge_e": 0.56, "Hirshfeld_spin": 4.89}, {"part": "Me", "count": 2, "distances_Å": {"Mn–C": 2.085}, "Hirshfeld_charge_e": -0.28, "Hirshfeld_spin": 0.06}], "angles_degrees": {"C–Mn–C": [180]}, "zero_point_energy_eV": 1.858, "atoms_Å": "Mn 0.000 0.000 0.000; C 0.505 0.490 1.963; H -0.280 1.074 2.459; H 0.673 -0.398 2.584; H 1.422 1.089 2.020; C -0.518 -0.483 -1.961; H 0.255 -0.188 -2.681; H -0.676 -1.559 -2.098; H -1.444 0.011 -2.279"}}, {"species": "MnMe2⁺", "spin": "quintet", "⟨S²⟩_in_ωB97M-V": 6.24, "spins_relaxed": ["singlet", "triplet", "quintet", "septet"], "starts_relaxed": {"by the learned potential": 24, "by DFT": 5}, "in_ωB97X-D3(BJ)": {"parts": [{"part": "Mn", "count": 1, "Hirshfeld_charge_e": 0.8, "Hirshfeld_spin": 4.26}, {"part": "Me", "count": 2, "distances_Å": {"Mn–C": 1.972}, "Hirshfeld_charge_e": 0.1, "Hirshfeld_spin": -0.13}], "angles_degrees": {"C–Mn–C": [98]}, "zero_point_energy_eV": 1.897, "atoms_Å": "Mn 0.000 0.000 0.000; C -0.545 1.250 1.424; H -1.568 1.041 1.736; H 0.177 0.992 2.213; H -0.425 2.281 1.096; C -1.297 0.574 -1.369; H -1.106 1.608 -1.657; H -1.058 -0.122 -2.186; H -2.317 0.436 -1.013"}}, {"species": "MnMe2⁻", "spin": "quintet", "⟨S²⟩_in_ωB97M-V": 6.28, "spins_relaxed": ["singlet", "triplet", "quintet", "septet"], "starts_relaxed": {"by the learned potential": 32, "by DFT": 6}, "in_ωB97X-D3(BJ)": {"parts": [{"part": "Mn", "count": 1, "Hirshfeld_charge_e": -0.05, "Hirshfeld_spin": 4.08}, {"part": "Me", "count": 2, "distances_Å": {"Mn–C": 2.096}, "Hirshfeld_charge_e": -0.48, "Hirshfeld_spin": -0.04}], "angles_degrees": {"C–Mn–C": [180]}, "zero_point_energy_eV": 1.802, "atoms_Å": "Mn 0.000 0.000 0.000; C 0.528 0.511 1.963; H -0.271 1.074 2.469; H 0.733 -0.380 2.577; H 1.433 1.138 1.995; C -0.528 -0.511 -1.963; H 0.189 -0.112 -2.697; H -0.564 -1.602 -2.108; H -1.520 -0.117 -2.237"}}], "notes_on_the_results": {"doubts": ["In the reference determinant of B2GP-PLYP-D3(BJ), MnMe2⁺ is a mixture of spins (⟨S²⟩ is 6.64, against 6.00 for a pure quintet), which makes B2GP-PLYP-D3(BJ) less sure.", "In the reference determinant of CCSD(T), MnMe2⁻ is a mixture of spins (⟨S²⟩ is 6.64, against 6.00 for a pure quintet), which makes CCSD(T) and B2GP-PLYP-D3(BJ) less sure.", "The methods disagree on the spin of MnMe: the quintet is lower in ωB97M-V, by up to 0.18 eV. The relaxed MnMe is taken as the septet in every method.", "In ωB97M-V, MnMe2⁺ at the neutral's structure is a mixture of spins (⟨S²⟩ is 7.06, against 6.00 for a pure quintet), and no energy is corrected for that.", "In the reference determinant of CCSD(T), MnMe2⁻ at the neutral's structure is a mixture of spins (⟨S²⟩ is 6.64, against 6.00 for a pure quintet), which makes CCSD(T) and B2GP-PLYP-D3(BJ) less sure."]}, "run_times": ["search over shapes, conformers and spins, with the learned potential OrbMol-v2, 2 runs (5 to 9 atoms): 12 to 27 s each on 4 vCPUs (AMD EPYC).", "ωB97X-D3(BJ) relaxations of a neutral species, with its vibrations, and its single points in four functionals and with spin–orbit coupling, and its ions at that structure, its Hartree–Fock orbitals and its dipole in small fields, in PySCF, 3 runs (4 to 9 atoms): 35 to 371 s each on 4 vCPUs (AMD EPYC).", "CCSD(T) in a quadruple-zeta basis, in PySCF, 9 runs (5 to 9 atoms): 78 to 570 s each on 8 vCPUs (AMD EPYC).", "search over the ions' shapes, conformers and spins, with the learned potential OrbMol-v2, 3 runs (4 to 9 atoms): 21 to 48 s each on 4 vCPUs (AMD EPYC).", "ωB97X-D3(BJ) relaxations of a cation, with its vibrations, and its single points in four functionals and with spin–orbit coupling, in PySCF, 3 runs (4 to 9 atoms): 17 to 359 s each on 4 vCPUs (AMD EPYC).", "ωB97X-D3(BJ) relaxations of an anion, with its vibrations, and its single points in four functionals and with spin–orbit coupling, in PySCF, 3 runs (4 to 9 atoms): 29 to 451 s each on 4 vCPUs (AMD EPYC).", "CCSD(T) in a quadruple-zeta basis, in PySCF, 3 runs (4 atoms): 9 to 14 s each on 4 vCPUs (AMD EPYC)."]}